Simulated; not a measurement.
{"formula": "Mn4ZnAlC2", "space_group": "P-6m2", "property": "magnetocrystalline anisotropy and orbital moments", "method": {"name": "r²SCAN with spin–orbit coupling, in the projected form, by second variation, summed by tetrahedra", "program": "dft", "known_error": "On 20 ferromagnetic metals in our tests, given their measured structures and orders, it had the measured easy direction for 16 and the anisotropy constant within a factor of two for 10, but another order can reverse its sign. r²SCAN has no unique form for spins that can tilt. On 60 random magnets with small cells, in the DFT code but with smearing, older PAW data and coarser k-meshes, the spin–orbit part in its multicollinear form, which we trust less, differed from the projected form's by a median of 21%, and had the other sign for 6. In the projected form, second variation came within 10% of self-consistent runs for 56 of the 58 of those that had both."}, "notes": ["The anisotropy is for 0 K, and includes the dipolar energy. We haven't tested the orbital moments against measurements.", "The remaining notes are on the crystal's structure and ground state.", "r²SCAN can give a metal moments that are too large, or that the real one lacks, and can choose the wrong order."], "structure": {"cell": {"a": 2.874, "c": 12.755}, "sites": [["Mn", "2g", 0, 0, 0.335], ["Mn", "2h", "1/3", "2/3", 0.166], ["Zn", "1a", 0, 0, 0], ["Al", "1d", "1/3", "2/3", 0.5], ["C", "2i", "2/3", "1/3", 0.2496]], "relaxed_in": "r²SCAN", "starting_structure": "a calculated one, made by putting other elements into a structure from the Materials Project or the Crystallography Open Database and relaxing it with the learned potential PET-OMat"}, "values": {"anisotropy_constant_MJ_per_m3": 0.38, "anisotropy_energy_meV_per_magnetic_atom": 0.054, "easy_axis": "c", "direction_is_clear_of_the_k_point_error": true, "orbital_moments_μB": {"spins along c": {"Mn1": 0.016, "Mn2": 0.014}, "spins along a": {"Mn1": 0.015, "Mn2": 0.012}}}, "ground_state": {"method": "r²SCAN", "program": "dft", "energy_above_hull_meV_per_atom": 11, "magnetic_order": "antiferromagnetic"}, "notes_on_the_results": {"notes": ["In the calculated order, spins are parallel out to 3.96 Å, and opposed in all of the Mn1–Mn1 pairs at 4.21 Å and in all of the Mn2–Mn2 pairs at 4.23 Å. An element's sites are numbered as they come in the structure. The real crystal's pattern can be another.", "Spin–orbit coupling is added to the collinear state by second variation. In r²SCAN the spin moments within atomic spheres are Mn1 ±2.42, Mn2 ±2.55, C ±0.28 μB.", "The easy axis is c. Spins at right angles to it, along a, cost 0.054 meV per magnetic atom more, so K = 0.376 MJ/m³, to within about 0.053 from the k-points and how they are summed.", "In meV per magnetic atom, the energy along a less that along c is made of +0.166 from spin–orbit coupling in second variation with smearing, +0.015 from removing the smearing and −0.127 from the dipolar fields between the atoms (without a sample's shape). Half the change in each element's spin–orbit energy is Mn +0.157, Zn +0.007, Al +0.001, C +0.000. That splits what two elements cause together equally between them, and would add up to the first part if second order were exact.", "Orbital moments are means over a site's atoms, projected on orthogonalised (Löwdin) atomic orbitals, in second variation, and positive where parallel to the atom's spin.", "The dipolar part is summed over the spin density of the run without spin–orbit coupling. It leaves out each atom's field on itself, taking an atom to be all the points that lie nearest to it. With touching spheres as the atoms, it would be −0.123 meV per magnetic atom, in place of −0.127.", "In its projected form, r²SCAN sees the spin density only along the direction that is being tested, so a tilt of the spins away from that direction has no exchange field.", "The finest k-mesh has 4,056 points. The directions' energies are summed on it by tetrahedra, which have no smearing but converge more slowly with the k-mesh. The density, the spin and orbital moments and the elements' shares have a Gaussian smearing of 0.1 eV. The PAW data and the cutoff, of 528 eV, are the defaults of the DFT code."]}, "run_times": {"this_property": ["r²SCAN single point (8 atoms, 507 k-points, spin-polarised): 26 s on 4 vCPUs (Intel Xeon).", "NumPy and SciPy, dipolar sum over the spin density: 5 s on 4 vCPUs (Intel Xeon).", "r²SCAN single point with force-theorem magnetic anisotropy, continued from the converged state (8 atoms, 507 k-points, 4,056-point k-mesh for the non-self-consistent bands, spin-polarised): 3.6 min on 4 vCPUs (Intel Xeon).", "Together these used 17 vCPU-minutes."]}}